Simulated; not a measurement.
{"formula": "SnNSe", "space_group": "P2_1/c", "property": "effective masses", "method": {"name": "r²SCAN+rVV10 without spin–orbit coupling or phonons, as the bare bands' conductivity masses, averaged over each edge's carriers at 300 K", "program": "The DFT code and BoltzTraP2 26.3.1", "known_error": "In our tests against HSE06 with spin–orbit coupling, r²SCAN's mean masses were 8% off for the electrons of 12 semiconductors and 13% off for the holes of nine, which were mostly too light."}, "notes": ["The layers lie in the bc plane.", "A carrier's mass is the harmonic mean over directions.", "The distance to the next band is the least at one k-point, among the states within 0.1 eV of the edge.", "Spin–orbit coupling on its heavy atoms can change the masses markedly.", "Coordinates of k are in the reciprocal axes of the conventional cell.", "The remaining notes are on the crystal's structure and ground state.", "The gap in r²SCAN+rVV10 is typically 20 to 30% too narrow, by our tests."], "caution": "The crystal's structure or ground state is in some doubt; see the notes after the results.", "values": {"electron_mass_mₑ": 0.22, "electron_masses_by_direction_mₑ": {"along c": 0.14, "along b": 0.15, "normal to the bc plane": 32}, "electron_mass_within_layers_mₑ": 0.14, "electron_density_of_states_mass_mₑ": 1.1, "effective_density_of_conduction_states_at_300_K_per_cm3": 2.8e+19, "conduction_bottom_at": "near k = (0.5, 0.4, 0)", "distance_to_the_next_conduction_band_eV": 0.38, "hole_mass_mₑ": 0.19, "hole_masses_by_direction_mₑ": {"along b": 0.12, "along c": 0.14, "normal to the bc plane": 34}, "hole_mass_within_layers_mₑ": 0.13, "hole_density_of_states_mass_mₑ": 1.0, "effective_density_of_valence_states_at_300_K_per_cm3": 2.7e+19, "valence_top_at": "near k = (0.28, 0, −0.21)", "distance_to_the_next_valence_band_eV": 0.23}, "structure": {"cell": {"a": 9.524, "b": 4.226, "c": 8.498, "beta": 76.77}, "sites": [["Sn", "4e", 0.1586, 0.2511, 0.3359], ["N", "4e", 0.5112, 0.0767, 0.9466], ["Se", "4e", 0.1302, 0.7504, 0.5918]], "relaxed_in": "r²SCAN+rVV10", "starting_structure": "a calculated one from the Alexandria database"}, "ground_state": {"method": "r²SCAN+rVV10", "program": "dft", "energy_above_hull_meV_per_atom": 73, "magnetic_order": "none"}, "notes_on_the_results": {"notes": ["The remaining notes are on the crystal's structure and ground state.", "The crystal's relaxation moved far from the starting structure."]}, "run_times": {"this_property": ["r²SCAN+rVV10 single point with band energies, 6 runs (12 atoms, 30 k-points): from 7 s (bands at 50 k-points) to 46 s (bands at 320 k-points) on 16 vCPUs, summing to 2.7 min.", "r²SCAN+rVV10 single point with band energies (12 atoms, 30 k-points, bands at 1 k-point): 6 s on 4 vCPUs (AMD EPYC).", "BoltzTraP2, band interpolation and Boltzmann transport (12 atoms, 5 bands, 819 irreducible k-points): 31 s on 4 vCPUs (AMD EPYC).", "Together these used 45 vCPU-minutes."]}}